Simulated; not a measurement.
{"formula": "HfTi3Al2", "space_group": "P-3m1", "property": "Bader charges", "method": {"name": "r²SCAN, with Bader's analysis of the density", "program": "our DFT code", "known_error": "In our tests on over 100 crystals, our DFT code's and VASP's mean charges of an element differed by 0.01 e in the median, and by about 0.3 e at most, in perchlorates, where our DFT code's match a calculation with all the electrons."}, "notes": ["Sites are numbered by element in the order of the structure's list, and are given only where an element's atoms differ by 0.05 e or more.", "A Bader charge is not an oxidation state: in a salt it's usually smaller, and in an alloy it also counts how the atoms share the space.", "Our own script averages the atoms' charges, and gives any maximum of the density on a bond between two like atoms of a non-metal or metalloid to those atoms.", "Electrons between the atoms, as in an electride, count as an atom's unless the density has a maximum there.", "The values leave out spin–orbit coupling."], "values": {"mean_charges_e": {"Hf": 0.44, "Ti": 0.72, "Al": -1.3}, "charges_of_unlike_sites_e": {"Ti1": 0.8, "Ti2": 0.68}, "mean_basin_volumes_Å3": {"Hf": 18.8, "Ti": 13.6, "Al": 22.0}}, "structure": {"cell": {"a": 4.599, "c": 5.66}, "sites": [["Hf", "1a", 0, 0, 0], ["Ti", "1b", 0, 0, 0.5], ["Ti", "2d", "1/3", "2/3", 0.2584], ["Al", "2d", "1/3", "2/3", 0.7489]], "relaxed_in": "r²SCAN", "starting_structure": "a calculated one from the Alexandria database"}, "ground_state": {"method": "r²SCAN", "program": "our DFT code", "energy_above_hull_meV_per_atom": 31, "magnetic_order": "none"}, "run_times": {"this_property": ["Our DFT code, r²SCAN single point with Bader charges (6 atoms, 972 k-points): 35 s on 4 vCPUs (AMD EPYC)."]}}